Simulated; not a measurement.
{"formula": "Hg3BeSe4", "space_group": "I-42m", "property": "Bader charges", "method": {"name": "r²SCAN+rVV10, with Bader's analysis of the density", "program": "our DFT code", "known_error": "In our tests on over 100 crystals, our DFT code's and VASP's mean charges of an element differed by 0.01 e in the median, and by about 0.3 e at most, in perchlorates, where our DFT code's match a calculation with all the electrons."}, "notes": ["A Bader charge is not an oxidation state: in a salt it's usually smaller, and in an alloy it also counts how the atoms share the space.", "Our own script averages the atoms' charges, and gives any maximum of the density on a bond between two like atoms of a non-metal or metalloid to those atoms.", "The values leave out spin–orbit coupling.", "The remaining notes are on the crystal's structure and ground state.", "The ground state's two gaps alone don't show whether spin–orbit coupling has inverted the bands."], "caution": "The crystal's structure or ground state is in some doubt; see the notes after the results.", "structure": {"cell": {"a": 5.894, "c": 11.666}, "sites": [["Hg", "2a", 0, 0, 0], ["Hg", "4d", 0, 0.5, 0.25], ["Be", "2b", 0, 0, 0.5], ["Se", "8i", 0.2191, 0.2191, 0.3886]], "relaxed_in": "r²SCAN+rVV10", "starting_structure": "a calculated one from the Alexandria database"}, "values": {"mean_charges_e": {"Hg": 0.44, "Be": 1.63, "Se": -0.74}, "mean_basin_volumes_Å3": {"Hg": 26.2, "Be": 2.4, "Se": 30.4}}, "ground_state": {"method": "r²SCAN+rVV10", "program": "our DFT code", "energy_above_hull_meV_per_atom": 38, "magnetic_order": "none"}, "notes_on_the_results": {"notes": ["The remaining notes are on the crystal's structure and ground state.", "In r²SCAN+rVV10, a gap as narrow as this crystal's is often half the real one, or less."]}, "run_times": {"this_property": ["Our DFT code, r²SCAN+rVV10 single point with Bader charges (8 atoms, 200 k-points): 24 s on 4 vCPUs (AMD EPYC)."]}}